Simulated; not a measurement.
{"formula": "AgCdGaTe3", "space_group": "Cm", "property": "Bader charges", "method": {"name": "r²SCAN+rVV10, with Bader's analysis of the density", "program": "our DFT code", "known_error": "In our tests on over 100 crystals, our DFT code's and VASP's mean charges of an element differed by 0.01 e in the median, and by about 0.3 e at most, in perchlorates, where our DFT code's match a calculation with all the electrons."}, "notes": ["Sites are numbered by element in the order of the structure's list, and are given only where an element's atoms differ by 0.05 e or more.", "A Bader charge is not an oxidation state: in a salt it's usually smaller, and in an alloy it also counts how the atoms share the space.", "Our own script averages the atoms' charges, and gives any maximum of the density on a bond between two like atoms of a non-metal or metalloid to those atoms.", "The values leave out spin–orbit coupling.", "The remaining notes are on the crystal's structure and ground state.", "The ground state's two gaps alone don't show whether spin–orbit coupling has inverted the bands.", "r²SCAN+rVV10 puts Cu's and Ag's filled d levels too high, so such a compound's gap is typically 0.6 to 1.1 eV too narrow, and can close.", "With spin–orbit coupling a gap in r²SCAN+rVV10 is usually too narrow, unless the bands are inverted, so it needn't be nearer the real one than the gap without."], "structure": {"cell": {"a": 14.825, "b": 4.427, "c": 6.43, "beta": 115.76}, "sites": [["Ag", "2a", 0, 0, 0], ["Cd", "2a", 0.3273, 0, 0.3238], ["Ga", "2a", 0.6592, 0, 0.6402], ["Te", "2a", 0.1593, 0, 0.8831], ["Te", "2a", 0.5006, 0, 0.2534], ["Te", "2a", 0.8247, 0, 0.59]], "relaxed_in": "r²SCAN+rVV10", "starting_structure": "a calculated one, made by putting other elements into a structure from the Materials Project or the Crystallography Open Database and relaxing it with the learned potential PET-OMat"}, "values": {"mean_charges_e": {"Ag": 0.14, "Cd": 0.59, "Ga": 0.72, "Te": -0.48}, "charges_of_unlike_sites_e": {"Te1": -0.49, "Te2": -0.45, "Te3": -0.51}, "mean_basin_volumes_Å3": {"Ag": 25.2, "Cd": 24.3, "Ga": 18.5, "Te": 40.7}}, "ground_state": {"method": "r²SCAN+rVV10", "program": "our DFT code", "energy_above_hull_meV_per_atom": 22, "magnetic_order": "none"}, "run_times": {"this_property": ["Our DFT code, r²SCAN+rVV10 single point with Bader charges (6 atoms, 192 k-points): 34 s on 4 vCPUs (AMD EPYC)."]}}